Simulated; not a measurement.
{"formula": "CrTi4S8", "space_group": "C2/m", "property": "magnetic moments under pressure", "method": {"name": "r²SCAN, from cells of slightly less and more volume with the shape and atoms relaxed, at 0 K", "program": "dft", "known_error": "In our tests of r²SCAN on three strongly magnetic metals, the net moment's fall with pressure was within 12% of the measured one in two of them, but three times too small in YFe₂, and in 29 crystals whose d ln m/d ln V was 1 or more, another meta-GGA found no magnetic order in half, and typically differed by a factor of two in the rest."}, "notes": ["The remaining notes are on the crystal's structure and ground state.", "Without a U, r²SCAN can turn an insulating sulfide or selenide with moments into a metal, as r²SCAN did GaV₄S₈ in our tests, though most such metals had no gap in HSE06 either.", "r²SCAN can give a metal moments that are too large, or that the real one lacks, and can choose the wrong order."], "values": {"log_moment_slope_with_log_volume": 1.48, "hydrostatic_bulk_modulus_GPa": 57.7}, "structure": {"cell": {"a": 11.601, "b": 6.857, "c": 8.206, "beta": 134.04}, "sites": [["Cr", "2a", 0, 0, 0], ["Ti", "4h", 0, 0.262, 0.5], ["Ti", "4i", 0.2621, 0, 0.0062], ["S", "4i", 0.0308, 0, 0.3255], ["S", "4i", 0.4568, 0, 0.666], ["S", "8j", 0.2088, 0.2438, 0.1684]], "relaxed_in": "r²SCAN", "starting_structure": "a calculated one, made by putting other elements into a structure from the Materials Project or the Crystallography Open Database and relaxing it with the learned potential PET-OMat"}, "ground_state": {"method": "r²SCAN", "program": "dft", "energy_above_hull_meV_per_atom": 0, "magnetic_order": "antiferromagnetic"}, "notes_on_the_results": {"notes": ["With 2% less and more volume (steps of 0.02 in ln V), and the shape and atoms relaxed, in the same magnetic order, the pressure changes by +1.22 and −1.09 GPa, which is a bulk modulus of 57.7 GPa. Each 1% of volume changes a by 0.54%, b by 0.23% and c by 0.37%, and the angles too.", "The integral of the spin density's size, which is 0.33 μB per atom, changes by −3.08% when squeezed and by +2.85% when stretched, so d ln m/d ln V is 1.48."]}, "run_times": {"this_property": ["r²SCAN relaxation in a fixed cell, 7 runs (26 atoms, 180 k-points, spin-polarised): from 36 s (2 steps) to 1.7 min (5 steps) on 16 vCPUs (AMD EPYC), summing to 8.4 min."]}}